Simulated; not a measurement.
{"formula": "BaPb(CO3)2", "space_group": "C2/c", "property": "spin–orbit splittings at the band edges", "method": {"name": "r²SCAN with spin–orbit coupling", "program": "dft", "known_error": "In our tests on 11 semiconductors with no atom heavier than tellurium, r²SCAN's split-off energies were typically 5% under the measured ones (in Carrier and Wei, arXiv:cond-mat/0403409), while its gaps are usually too narrow, and its spin splittings have had only one test against measurement (Sakano et al., arXiv:1205.3005)."}, "notes": ["The bands, and so the gap, were made self-consistent with spin–orbit coupling, with no atom moved.", "The crystal has an inversion, which with time reversal keeps every level twofold, so no band's spins are split.", "Coordinates of k are in the reciprocal axes of the conventional cell.", "The remaining notes are on the crystal's structure and ground state.", "The gap in r²SCAN is typically 20 to 30% too narrow, by our tests.", "With spin–orbit coupling a gap in r²SCAN is usually too narrow, so it needn't be nearer the real one than the gap without."], "structure": {"cell": {"a": 8.807, "b": 10.279, "c": 7.196, "beta": 112.89}, "sites": [["Ba", "4e", 0, 0.1462, 0.25], ["Pb", "4e", 0, 0.5982, 0.25], ["C", "8f", 0.2448, 0.3838, 0.2857], ["O", "8f", 0.1024, 0.3852, 0.1367], ["O", "8f", 0.1774, 0.2236, 0.6565], ["O", "8f", 0.1979, 0.0096, 0.6174]], "relaxed_in": "r²SCAN", "starting_structure": "a calculated one from the Alexandria database"}, "values": {"r²SCAN_gap_without_the_coupling_eV": 4.81, "r²SCAN_gap_with_the_coupling_eV": 4.27, "valence_top_at": "zone-boundary point k = (0, 1, 0)", "conduction_bottom_at": "near k = (0.79, 0, −0.17)", "valence_spin_splitting_meV": 0, "valence_spin_splitting_coefficient_α_eV_Å": 0, "conduction_spin_splitting_meV": 0, "conduction_spin_splitting_coefficient_α_eV_Å": 0}, "ground_state": {"method": "r²SCAN", "program": "dft", "energy_above_hull_meV_per_atom": 22, "magnetic_order": "none"}, "notes_on_the_results": {"notes": ["Without the coupling, neither edge is a threefold level that lies clear of the other bands, so no split-off energy is given."]}, "run_times": {"this_property": ["r²SCAN+SOC single point with band energies (20 atoms, 36 k-points, with a search for the band edges over many further k-points): 34 s on 16 vCPUs (Intel Xeon)."]}}